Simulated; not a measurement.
{"formula": "SrScGa", "space_group": "P4/nmm", "property": "relaxed structure and formation energy", "method": {"name": "r²SCAN", "program": "dft", "known_error": "On layered and molecular crystals in our tests, it missed measured formation enthalpies by 0.09 eV per atom on average, and without dispersion forces made volumes 4% too large. Its competing phases and elements may have used any of our builds. Put on one zero, their energies agreed within 0.13 meV per atom in nine of ten, but about one magnetic run in fifty ended in another state."}, "notes": ["A learned potential took the relaxation's first steps, and DFT finished it. No distortion of lower symmetry was looked for, except any that an order of spins or orbitals brings, so the crystal may be unstable against one.", "The hull is built from a list of measured and predicted phases of these elements, in the same method. Most of those were relaxed by a learned potential and then loosely by DFT, which in a few left the potential's cell as it was.", "In our tests the cohesive energies of 22 transition metals missed by 0.4 eV per atom on average, and a compound carries its elements' errors in proportion.", "The states at the Fermi level are averaged over about 0.1 eV.", "r²SCAN can give a metal moments that are too large, or that the real one lacks, and can choose the wrong order."], "caution": "Some of these results are doubtful; see the notes after them.", "structure": {"origin_choice": 2, "cell": {"a": 3.695, "c": 12.321}, "sites": [["Sr", "2c", 0.25, 0.25, 0.1464], ["Sc", "2c", 0.25, 0.25, 0.423], ["Ga", "2c", 0.25, 0.25, 0.6748]], "relaxed_in": "r²SCAN", "before_relaxation": {"source": "a calculated one from the Alexandria database", "space_group": "P4/nmm", "origin_choice": 2, "cell": {"a": 3.712, "c": 12.291}, "sites": [["Sr", "2c", 0.25, 0.25, 0.1427], ["Sc", "2c", 0.25, 0.25, 0.4225], ["Ga", "2c", 0.25, 0.25, 0.6752]]}}, "values": {"formation_energy_eV_per_atom": -0.388, "energy_above_hull_meV_per_atom": 84, "cohesive_energy_eV_per_atom": 3.28, "band_gap_eV": 0.0, "states_at_fermi_level_per_eV_per_atom": 0.45, "unenhanced_sommerfeld_coefficient_mJ_per_K2_per_mol_of_atoms": 1.06, "density_g_per_cm3": 3.99, "volume_Å3_per_atom": 28.04, "magnetic_order": "antiferromagnetic", "kind_of_order_is_decided_in_this_method": true, "net_moment_μB_per_formula_unit": 0.0, "dimensions_of_bonding": 2, "is_polar": false, "nearest_neighbours_Å": {"Sc–Ga": 2.88, "Sr–Sc": 3.41}, "neighbours": {"Sr": "1 Sc at 3.41 Å, 4 Ga at 3.42 Å and 4 Sr at 3.70 Å", "Sc": "5 Ga (4 at 2.88 and 1 at 3.10 Å), 8 Sc (4 at 3.23 and 4 at 3.70 Å) and 1 Sr at 3.41 Å", "Ga": "5 Sc (4 at 2.88 and 1 at 3.10 Å) and 4 Sr at 3.42 Å"}, "shortest_distances_of_other_pairs_Å": {"Ga–Ga": 3.7}, "lowest_mixture_of_other_formulas": [{"formula": "Sc3Ga2", "space_group": "I4/mcm", "share_of_atoms": 0.556, "formation_energy_eV_per_atom": -0.643, "structure_is_from": "the Materials Project"}, {"formula": "Sr8Ga7", "space_group": "P2_13", "share_of_atoms": 0.238, "formation_energy_eV_per_atom": -0.481, "structure_is_from": "the Materials Project"}, {"formula": "Sr", "share_of_atoms": 0.206}], "energy_above_that_mixture_meV_per_atom": 84}, "notes_on_the_results": {"notes": ["The strongest bonds, judged by their lengths, form layers, and the shortest contact between those is Sr–Sr at 4.45 Å.", "The formation energy is relative to fcc Sr (ferromagnetic in r²SCAN, unlike the real metal; the moments lower that metal by about 8 meV per Sr atom), hcp Sc (ferromagnetic in r²SCAN, unlike the real metal; the moments lower that metal by about 40 meV per Sc atom) and α-Ga.", "Another structure of this formula, one built by analogy with a form of SrScPt, in space group P4/nmm too but with its atoms arranged differently, lies 76 meV per atom below the crystal. That structure has a formation energy of −0.464 eV per atom and 28.8 Å³ per atom, and is listed with 6 atoms in its primitive cell. On its own mesh of k-points, that structure's gap is 0.2 eV in r²SCAN (a full calculation, which looks between those k-points, may find it up to 1 eV narrower, or closed).", "The Sr–Sr contact of 4.45 Å isn't counted as a bond, but is at most 5% longer than the bonds in Sr metal, so the crystal's bonding may well be three-dimensional after all."]}, "run_times": {"relaxation_and_ground_state": ["The learned potential PET-MAD, first guess at the structure, which DFT may not use (6 atoms): 17 s on 4 vCPUs (AMD EPYC).", "r²SCAN single point, 8 runs: from 8 s (6 atoms, 196 k-points, light settings) to 24 s (12 atoms, 98 k-points, spin-polarised, light settings) on 4 vCPUs (Intel Xeon), summing to 2.0 min.", "r²SCAN single point (12 atoms, 128 k-points, spin-polarised, light settings): 23 s on 16 vCPUs (Intel Xeon).", "r²SCAN relaxation, 3 runs (spin-polarised): from 12 s (12 atoms, 256 k-points, 4 steps) to 30 s (6 atoms, 256 k-points, 6 steps) on 16 vCPUs, summing to 67 s.", "r²SCAN single point (6 atoms, 196 k-points, spin-polarised, light settings): 98 s on 4 vCPUs (Intel Xeon).", "r²SCAN single point with band energies (12 atoms, 256 k-points, bands at 96 k-points, spin-polarised): 38 s on 16 vCPUs (Intel Xeon).", "Together these used 50 vCPU-minutes."]}}